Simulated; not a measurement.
{"formula": "BaSi6ON8", "space_group": "Imm2", "property": "point defect", "of": {"defect": "C on N's site", "site": ["N", "4d", 0, 0.3121, 0.8111]}, "method": {"name": "DD-RSH-CAM supercell at one k-point, with the atoms held where r²SCAN left them after a search in PBEsol, and corrected for its size", "program": "VASP 6.6.1, with our DFT code for the band gap and the permittivities, and pydefect 0.10.1 for the correction", "known_error": "Four deep acceptors' levels were 0.4 to 1.2 eV deeper than measured."}, "notes": ["Charges from +1 to −1 were calculated, in a supercell of 64 atoms whose images lie 9.5 Å apart. There, at one mean-value k-point, away from Γ, VASP relaxed nine defect structures with PBEsol, and then, with r²SCAN, the best at each charge that the defect held. A relaxation stops, often at its first step in the second functional, once it is predicted to gain under 4 meV more in the first or 8 meV in the second, and that gain is counted. One that runs out of steps may have up to 50 meV left. The size correction (after Kumagai and Oba) uses a static permittivity of 11.3 to 11.9 by axis. Of three sites it is on the one that is lowest at a charge of −1, by 0.25 and 0.94 eV in PBEsol. Its other charges were started only there, and on another site its levels may differ.", "Only the nearest neighbours are listed, so longer bonds may be left out.", "In our tests on nine oxides of Zn, Cd or main-group metals, DD-RSH-CAM's gap was always wider than the measured one, by 0.7 eV on average. So this gap may be too wide, and levels may lie nearer one edge or both than is given.", "The remaining notes are on the crystal's structure and ground state.", "The gap in r²SCAN is typically 20 to 30% too narrow, by our tests."], "caution": "Some of these results are doubtful; see the notes after them.", "structure": {"cell": {"a": 8.12, "b": 9.717, "c": 4.841}, "sites": [["Ba", "2a", 0, 0, 0], ["Si", "4d", 0, 0.339, 0.4615], ["Si", "8e", 0.1959, 0.3406, 0.9653], ["O", "2b", 0, 0.5, 0.379], ["N", "4c", 0.2282, 0, 0.4356], ["N", "4d", 0, 0.3121, 0.8111], ["N", "8e", 0.1747, 0.2776, 0.3037]], "relaxed_in": "r²SCAN", "starting_structure": "a calculated one from the Materials Project"}, "values": {"host_band_gap_eV": 6.73, "stable_charges": null, "transition_levels": [{"charges": "+1/0", "above_valence_band_eV": null, "below_conduction_band_eV": null}, {"charges": "0/-1", "above_valence_band_eV": 2.46, "below_conduction_band_eV": 4.27}]}, "ground_state": {"method": "r²SCAN", "program": "our DFT code", "energy_above_hull_meV_per_atom": 0, "magnetic_order": "none"}, "notes_on_the_results": {"notes": ["VASP then ran DD-RSH-CAM on three of the defect's structures and on the perfect cell, with the atoms held. Those are the states that were stable in r²SCAN or might become so, and the hybrid hasn't tested any other charge. The valence-band top is the perfect cell's highest level, moved by r²SCAN's step from its k-point to the true top, and the gap of 6.7 eV is DD-RSH-CAM's by our DFT code. DD-RSH-CAM's share of exact exchange falls from 100% at short range to 25% at long range, which is the inverse of the crystal's electronic permittivity, and is half way between at 0.3 Å.", "The study in r²SCAN has these doubts. At a charge of +1, but for the move of the valence-band top to HSE06's, holes are bound hardly more deeply than in the perfect crystal, if at all, and may lie on the host. So that charge isn't counted. Whether a charge more positive than 0 is stable isn't known, since that turns on an energy that this method can't give. The hybrid ran only on its structures, so a level beside a charge of +1 isn't settled here either.", "As the Fermi level rises through the gap, the defect's charge seems to go from +1 to 0, then −1. (+1/0) isn't settled, and came out 0.51 eV above the valence-band top and 6.21 eV below the conduction-band bottom. (0/−1) lies 2.46 eV above the valence-band top and 4.27 eV below the conduction-band bottom.", "Counting from the valence-band top, the study from r²SCAN's energies, in HSE06's gap of 5.6 eV, has (+1/0) at 0.42 eV; (0/−1) at 1.81 eV. That puts (+1/0) 5.20 eV and (0/−1) 3.81 eV below HSE06's conduction-band bottom. Not all of that study's levels are settled.", "At a charge of −1, it has 3 Si at 1.74 to 1.79 Å, where N had 3 Si at 1.71 to 1.78 Å. At a charge of 0, with one unpaired electron and 66% of the atoms' spin on one C, it has 3 Si at 1.79 to 1.83 Å, where N had 3 Si at 1.71 to 1.78 Å. At a charge of +1, it has 3 Si at 1.81 Å, where N had 3 Si at 1.71 to 1.78 Å.", "At a charge of +1, DD-RSH-CAM leaves a force of 1.3 eV/Å, net of any in the perfect cell, on an atom, so that state might gain up to some tenths of an eV by relaxing."]}, "run_times": {"this_property": ["Our DFT code, r²SCAN DFPT permittivity and Born charges with their ground state (16 atoms, 45 k-points, further k-points of its own for the field's response): 12 s on 16 vCPUs (AMD EPYC).", "Our DFT code, RPA@r²SCAN dielectric matrix at one q-point with its ground state (16 atoms, 3 k-points, 797 empty bands, 150 eV screening cutoff): 20 s on 16 vCPUs (AMD EPYC).", "Our DFT code, DD-RSH-CAM single point (16 atoms, 32 k-points): 41 s on 16 vCPUs (AMD EPYC).", "Our DFT code, DD-RSH-CAM's screened stand-in single point with band energies (16 atoms, 32 k-points, bands at 3 k-points): 68 s on 16 vCPUs (AMD EPYC).", "Our DFT code, r²SCAN single point (16 atoms, 45 k-points): 7 s on 4 vCPUs (AMD EPYC).", "Our DFT code, HSE06 single point with band energies (16 atoms, 32 k-points, bands at 3 k-points): 35 s on 16 vCPUs (AMD EPYC).", "Our DFT code, r²SCAN single point with band energies (16 atoms, 108 k-points, bands at 4 k-points): 18 s on 4 vCPUs (AMD EPYC).", "Our DFT code, r²SCAN DFPT Γ-point phonons, permittivity and Born charges with their ground state (16 atoms, 45 k-points, further k-points of its own for the field's response): 31 s on 16 vCPUs (AMD EPYC).", "pydefect, finite-size charge corrections, 10 runs: 2 to 3 s each on 4 vCPUs, summing to 22 s.", "Its runs, timed or not, include those on the perfect crystal, and the semilocal search for the defect's structures."]}}